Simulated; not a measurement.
{"formula": "C8H10N2", "space_group": "P2_1/c", "property": "relaxed structure and formation energy", "method": {"name": "r²SCAN+rVV10", "program": "dft", "known_error": "On molecular and organic crystals with hydrogen in our tests, none with a Hubbard U, it put 14 formation energies 0.1 eV per atom below their measured enthalpies, and made volumes 5% too small, on average. Its competing phases and elements may have used any of our builds. Put on one zero, their energies agreed within 0.13 meV per atom in nine of ten, but about one magnetic run in fifty ended in another state."}, "notes": ["A learned potential took the relaxation's first steps, and DFT finished it. No distortion of lower symmetry was looked for, except any that an order of spins or orbitals brings, so the crystal may be unstable against one.", "The hull is built from a list of measured and predicted phases of these elements, in the same method. Most of those were relaxed by a learned potential and then loosely by DFT, which in a few left the potential's cell as it was.", "The formation energy leaves out zero-point energy, which matters with so much hydrogen.", "The cohesive energy is relative to free atoms, and not to free molecules.", "An organic compound can lie far above the hull and still keep, since its bonds change only over high barriers.", "The groups are judged by their atoms' distances, and leave out bonds to metals.", "A label such as C1 counts that element's sites, in the structure's order.", "The formation energy is relative to graphite, H₂ molecules and N₂ molecules.", "In a crystal of molecules, the gap in r²SCAN+rVV10 was typically 35 to 45% narrower than by G₀W₀ in our tests."], "structure": {"cell": {"a": 6.477, "b": 6.722, "c": 8.714, "beta": 116.28}, "sites": [["C", "4e", 0.0514, 0.0495, 0.2292], ["C", "4e", 0.2876, 0.0722, 0.359], ["C", "4e", 0.3021, 0.0374, 0.5381], ["C", "4e", 0.4518, 0.5664, 0.8251], ["H", "4e", 0.1871, 0.1412, 0.5589], ["H", "4e", 0.243, 0.6136, 0.0442], ["H", "4e", 0.3351, 0.2275, 0.3524], ["H", "4e", 0.3979, 0.7203, 0.8267], ["H", "4e", 0.4399, 0.5364, 0.6982], ["N", "4e", 0.1379, 0.5314, 0.3717]], "relaxed_in": "r²SCAN+rVV10", "before_relaxation": {"source": "a measured one from the Crystallography Open Database", "space_group": "P2_1/c", "cell": {"a": 6.695, "b": 7.027, "c": 9.006, "beta": 118.03}, "sites": [["C", "4e", 0.0528, 0.0484, 0.2316], ["C", "4e", 0.2895, 0.0725, 0.3614], ["C", "4e", 0.3097, 0.0367, 0.536], ["C", "4e", 0.4456, 0.5608, 0.8291], ["H", "4e", 0.2051, 0.1245, 0.5523], ["H", "4e", 0.2515, 0.5993, 0.0402], ["H", "4e", 0.3463, 0.2157, 0.3612], ["H", "4e", 0.3883, 0.6946, 0.8254], ["H", "4e", 0.4324, 0.5308, 0.7234], ["N", "4e", 0.1307, 0.5308, 0.3665]]}}, "values": {"formation_energy_eV_per_atom": -0.035, "energy_above_hull_meV_per_atom": 176, "cohesive_energy_eV_per_atom": 4.77, "band_gap_eV": 6.43, "gap_is_direct": false, "least_direct_gap_eV": 6.49, "density_g_per_cm3": 1.31, "volume_Å3_per_atom": 8.5, "magnetic_order": "none", "covalent_groups_of_non_metals_per_formula_unit": {"C8H10N2": 1}, "dimensions_of_bonding": 0, "is_polar": false, "nearest_neighbours_Å": {"C–H": 1.09, "C–N": 1.16}, "neighbours": {"C1": "1 N at 1.16 Å and 1 C at 1.45 Å (N–C–C 179°)", "C2": "1 H at 1.10 Å and 3 C (1 at 1.45 and 2 at 1.54 Å)", "C3 and C4": "2 H at 1.09 Å (108° apart) and 2 C at 1.52 to 1.54 Å (C–C–C 110°)", "H1, H2, H3, H4 and H5": "1 C at 1.09 to 1.10 Å", "N": "1 C at 1.16 Å"}, "lowest_mixture_of_other_formulas": [{"formula": "NH3", "space_group": "P2_13", "share_of_atoms": 0.4, "formation_energy_eV_per_atom": -0.365, "structure_is_from": "the Materials Project"}, {"formula": "C", "share_of_atoms": 0.35}, {"formula": "CH4", "space_group": "I-43m", "share_of_atoms": 0.25, "formation_energy_eV_per_atom": -0.258, "structure_is_from": "the Materials Project"}], "energy_above_that_mixture_meV_per_atom": 176}, "measured": ["Measured at 295 K: a = 6.695 Å, b = 7.027 Å, c = 9.006 Å and β = 118.03° (Echeverria et al., Acta Crystallographica C, 1995; COD 2003426). The relaxed volume is 9.0% smaller. In the measured cell, the relaxed fractional coordinates put every atom but H within 0.08 Å of its measured place, and every H within 0.26 Å. A measured place of H is often rough, above all where it was found with X-rays, which hardly see H and put it too near the atom that it is bonded to.", "Measured: volume 9.35 Å³/atom (295 K, diffraction)."], "notes_on_the_results": {"notes": ["Its volume ends 9% smaller than in the measured structure from which it began. The calculation leaves out thermal and zero-point expansion.", "The strongest bonds, judged by their lengths, form separate C₈H₁₀N₂ groups, and the shortest contact between those is H–H at 2.33 Å. Between atoms other than H it is C–N at 3.25 Å.", "No other structure of this formula was found to lie lower.", "No moments survive from a start with parallel spins.", "The band gap is indirect, from the zone-boundary point k = (0.5, 0, 0) to a point near k = (0.08, 0, 0.44). The least direct gap lies at the zone-boundary point k = (0.5, 0, 0). Here k is in the reciprocal axes of the conventional cell."]}, "run_times": {"relaxation_and_ground_state": ["The learned potential PET-MAD, first guess at the structure, which DFT may not use (40 atoms): 17 s on 4 vCPUs (Intel Xeon).", "r²SCAN+rVV10 single point (40 atoms, 24 k-points, spin-polarised): 5 s on 16 vCPUs (AMD EPYC).", "r²SCAN+rVV10 relaxation, 3 runs (40 atoms): from 6 s (24 k-points, 2 steps) to 17 s (24 k-points, 10 steps) on 16 vCPUs, summing to 30 s.", "r²SCAN+rVV10 single point with band energies, 3 runs (40 atoms, 24 k-points): from 5 s (bands at 21 k-points) to 23 s (bands at 88 k-points) on 16 vCPUs, summing to 33 s.", "Together these used 19 vCPU-minutes."]}}